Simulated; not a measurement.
{"formula": "LaYCr2C3", "space_group": "Cm", "property": "relaxed structure and formation energy", "method": {"name": "r²SCAN", "program": "dft", "known_error": "On magnetic metals in our tests, it missed measured formation enthalpies by 0.08 eV per atom and volumes by 2% on average. Its competing phases and elements may have used any of our builds. Put on one zero, their energies agreed within 0.13 meV per atom in nine of ten, but about one magnetic run in fifty ended in another state."}, "notes": ["A learned potential took the relaxation's first steps, and DFT finished it. No distortion of lower symmetry was looked for, except any that an order of spins or orbitals brings, so the crystal may be unstable against one.", "The hull is built from a list of measured and predicted phases of these elements, in the same method. Most of those were relaxed by a learned potential and then loosely by DFT, which in a few left the potential's cell as it was.", "In our tests the cohesive energies of 22 transition metals missed by 0.4 eV per atom on average, and a compound carries its elements' errors in proportion.", "The states at the Fermi level are averaged over about 0.1 eV.", "A label such as Cr1 counts that element's sites, in the structure's order.", "Our list of phases has no other structure of this formula, so none was compared.", "r²SCAN puts the magnetic metals Cr, Fe and Co too low in energy beside many of their compounds, so one that has been made can seem unstable, most of all where that element is among its competing phases. In our tests, the formation energies of CoSb, Co₂P, Zr₂Co, HfCo₂, FeGe, FeSi and Cr₃Si lay about 0.1 to 0.2 eV per atom above measured ones, but those of Pt's alloys with Cr or Fe (CrPt₃, FePt, FePt₃ and Fe₃Pt) lay about as far below.", "r²SCAN can give a metal moments that are too large, or that the real one lacks, and can choose the wrong order."], "structure": {"cell": {"a": 10.449, "b": 3.482, "c": 5.735, "beta": 104.68}, "sites": [["La", "2a", 0, 0, 0], ["Y", "2a", 0.2042, 0, 0.6394], ["Cr", "2a", 0.443, 0, 0.4301], ["Cr", "2a", 0.7591, 0, 0.2276], ["C", "2a", 0.3035, 0, 0.1081], ["C", "2a", 0.6038, 0, 0.338], ["C", "2a", 0.8899, 0, 0.5397]], "relaxed_in": "r²SCAN", "before_relaxation": {"source": "a calculated one from the Open Quantum Materials Database", "space_group": "Cm", "cell": {"a": 10.397, "b": 3.489, "c": 5.748, "beta": 105}, "sites": [["La", "2a", 0, 0, 0], ["Y", "2a", 0.2024, 0, 0.6353], ["Cr", "2a", 0.4398, 0, 0.4253], ["Cr", "2a", 0.7587, 0, 0.2236], ["C", "2a", 0.3023, 0, 0.1052], ["C", "2a", 0.6018, 0, 0.3346], ["C", "2a", 0.8916, 0, 0.536]]}}, "values": {"formation_energy_eV_per_atom": -0.249, "energy_above_hull_meV_per_atom": 43, "cohesive_energy_eV_per_atom": 5.66, "band_gap_eV": 0.0, "states_at_fermi_level_per_eV_per_atom": 0.48, "unenhanced_sommerfeld_coefficient_mJ_per_K2_per_mol_of_atoms": 1.14, "density_g_per_cm3": 6.05, "volume_Å3_per_atom": 14.42, "magnetic_order": "antiferromagnetic", "kind_of_order_is_decided_in_this_method": true, "net_moment_μB_per_formula_unit": 0.0, "dimensions_of_bonding": 3, "is_polar": true, "nearest_neighbours_Å": {"Cr–C": 1.88, "Y–C": 2.49, "La–C": 2.6}, "neighbours": {"La": "6 C at 2.60 to 3.07 Å, 5 Cr (1 at 3.12, 2 at 3.20 and 2 at 3.21 Å), 4 Y (1 at 3.33, 2 at 3.69 and 1 at 3.75 Å) and 2 La at 3.48 Å [1 more C at 3.56 Å]", "Y": "7 C (5 at 2.49 to 2.77 and 2 at 3.19 to 3.46 Å), 5 Cr (1 at 3.03, 2 at 3.10 and 2 at 3.20 Å), 4 La (1 at 3.33, 2 at 3.69 and 1 at 3.75 Å) and 2 Y at 3.48 Å [2 more Cr at 3.71 Å]", "Cr1": "4 C (1 at 1.88, 2 at 1.98 and 1 at 2.04 Å), 2 Cr at 2.63 Å, 3 Y (1 at 3.03 and 2 at 3.20 Å) and 2 La at 3.20 Å", "Cr2": "4 C (1 at 1.89, 1 at 1.96 and 2 at 1.97 Å), 2 Cr at 2.63 Å, 2 Y at 3.10 Å and 3 La (1 at 3.12 and 2 at 3.21 Å)", "C1": "3 Cr (2 at 1.97 and 1 at 2.04 Å), 1 Y at 2.62 Å and 3 La (2 at 2.88 and 1 at 3.07 Å)", "C2": "2 Cr at 1.88 and 1.89 Å (177° apart), 2 Y at 2.49 Å and 2 La at 2.63 Å", "C3": "3 Cr (1 at 1.96 and 2 at 1.98 Å), 1 La at 2.60 Å and 3 Y (2 at 2.77 and 1 at 3.19 Å)"}, "lowest_mixture_of_other_formulas": [{"formula": "Y12Cr5C15", "space_group": "P-62m", "share_of_atoms": 0.381, "formation_energy_eV_per_atom": -0.419, "structure_is_by_analogy": true}, {"formula": "La3Cr2C6", "space_group": "P6_3/m", "share_of_atoms": 0.349, "formation_energy_eV_per_atom": -0.283, "structure_is_by_analogy": true}, {"formula": "Cr", "share_of_atoms": 0.143}, {"formula": "La12Cr5C15", "space_group": "P-62m", "share_of_atoms": 0.127, "formation_energy_eV_per_atom": -0.265, "structure_is_by_analogy": true}], "energy_above_that_mixture_meV_per_atom": 43}, "notes_on_the_results": {"notes": ["Through its 6 C, La shares a face with 1 Y, edges with 2 La, 3 Y and 5 Cr, and corners with 4 La (La–C–La 135°), 4 Y and 6 Cr. Through its 7 C, Y shares faces with 1 La and 3 Cr, edges with 3 La, 2 Y and 2 Cr, and corners with 4 La, 6 Y and 6 Cr. Through its 4 C, Cr1 shares a face with 1 Y, edges with 2 La, 2 Y and 2 Cr, and corners with 3 La, 3 Y and 3 Cr (Cr–C–Cr 123 to 177°). Through its 4 C, Cr2 shares faces with 2 Y, edges with 3 La and 2 Cr, and corners with 3 La, 3 Y and 3 Cr (Cr–C–Cr 124 to 177°).", "The formation energy is relative to double hcp La, hcp Y (ferromagnetic in r²SCAN, unlike the real metal; the moments lower that metal by about 40 meV per Y atom), antiferromagnetic bcc Cr and graphite."]}, "run_times": {"relaxation_and_ground_state": ["The learned potential PET-OMat, first guess at the structure, which DFT may not use (7 atoms): 15 s on 4 vCPUs (AMD EPYC).", "r²SCAN single point, 2 runs (7 atoms): 15 s (108 k-points, spin-polarised) and 17 s (512 k-points, light settings) on 4 vCPUs (AMD EPYC).", "r²SCAN single point, 21 runs (spin-polarised): from 10 s (7 atoms, 432 k-points, light settings) to 60 s (14 atoms, 256 k-points, light settings) on 16 vCPUs (AMD EPYC), summing to 10 min.", "r²SCAN relaxation, 6 runs: from 16 s (7 atoms, 432 k-points, 6 steps) to 45 s (7 atoms, 360 k-points, spin-polarised, 10 steps) on 16 vCPUs (AMD EPYC), summing to 3.0 min.", "r²SCAN single point, 2 runs (spin-polarised, light settings): 90 s (7 atoms, 512 k-points) and 3.8 min (14 atoms, 216 k-points) on 16 vCPUs (AMD EPYC).", "r²SCAN single point with band energies (14 atoms, 480 k-points, bands at 312 k-points, spin-polarised): 62 s on 16 vCPUs (AMD EPYC).", "Together these used 5.2 vCPU-hours."]}}